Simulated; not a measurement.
{"material": "amorphous SiO₂/largely crystalline HfO₂ with an oxide layer of 75% Ce and 25% V", "family": "dipole layers between amorphous silica and largely crystalline hafnia", "design": {"dopant": "V", "codopant": "Ce", "share": 75}, "added_cations_1e14_per_cm2": {"Ce": 5.44, "V": 1.81}, "method": "Learned potentials made this structure. NEP89 quenched the two films, and PET-MAD relaxed them, and then, with every mass set to 25 u, melted the middle of the stack at 5000 K, held it at 3200 K for 4.5 ps, cooled it to 1400 K in 9 ps and then to 100 K, and relaxed it. r²SCAN at 500 eV (PAW, Γ point, dipole correction) then relaxed it for up to 12 steps, towards 0.12 eV/Å. Atoms tagged 0 stayed where the potentials put them, and those tagged 2 moved as one body. The undoped stacks' and crystalline oxides' values were calculated beforehand in the DFT code, with the same PAW files. A threshold shift is the vacuum step of a blank, which is the same stack with a layer of HfO₂, less this stack's.", "check_against_measurements": "This method missed its check: for six elements, differences between mean shifts were 0.32 V off, where 0.25 was allowed and predicting no change gives 0.44. That supports a large change's direction, and not its size. The other quantities are unchecked. No measured shift was compared for Ce. No measured shift was compared for V.", "limits": "There is no silicon channel, gate metal or fixed charge, and the layer was put at the interface by hand. The potentials have no explicit long-range electrostatics. PET-MAD's energies favour large dipoles more than r²SCAN's do, so it probably exaggerates differences between layers. The slab's free faces can set its gap. The melt's height is fixed by an assumed volume for each oxide, which the added thickness mostly repeats.", "note": "This is one small glass. Its step scatters from glass to glass by 0.6 to 1.2 V, depending on the layer, so only the mean of many is a prediction. A state's shares are as the DFT code divides it among the atoms, and another division would give other shares.", "zero_of_the_shifts": "The blank only adds HfO₂ to HfO₂, which should shift nothing, yet its vacuum step lies 0.26 ± 0.05 V from that of the stack with no layer, for an unknown cause. So the zero of these shifts is unsure by about that much, and those from the blank were mostly more negative than the measured ones.", "threshold_shift_of_all_cells_V": {"mean": -0.461, "standard_error": 0.061, "cells": 122, "mean_from_the_stack_with_no_layer": -0.198}, "r2SCAN": {"vacuum_step_hafnia_less_silica_eV": -1.405, "slab_gap_eV": 1.393, "highest_filled_state_shares": {"O": 0.96, "Si": 0.0, "Hf": 0.04, "V": 0.0, "Ce": 0.0}, "lowest_empty_state_shares": {"O": 0.03, "Si": 0.0, "Hf": 0.0, "V": 0.0, "Ce": 0.97}, "threshold_shift_V": -0.419, "largest_force_left_eV_per_angstrom": 0.399, "dopants": {"Ce": {"effective_coordination_number": 5.01, "oxygen_bond_angstrom": 2.231, "share_of_its_oxygens_on_Si": 0.32, "share_of_its_oxygens_on_Hf": 0.5}, "V": {"effective_coordination_number": 3.6, "oxygen_bond_angstrom": 1.706, "share_of_its_oxygens_on_Si": 0.25, "share_of_its_oxygens_on_Hf": 0.25}}, "Si_O_Si_bridges": 41, "oxygens_on_one_Si": 14, "O_O_bonds": 0}, "structure_from_the_learned_potentials": {"cell_angstrom": [10.5, 10.5, 30.0], "elements": "O Si O O O O O O Si Si O O O Si O O O Si O O Si O O O Si Si O Si Si Si Si O O O O O O Si Si O Si O Si O O O O O Si Si O O O Si O O O Si O O Si O Si O O Si Si O O O O O Hf O O O Hf O O O O O O O O O Hf O Hf O O O O O O O Hf O O O O O Hf O Hf O O O Hf O Hf Hf Hf O O O Hf O Hf Hf O O O Hf Hf O Hf O Hf O O Hf O O O Hf O Hf Hf Hf O Hf O O V Ce O O O O Ce O V O O Ce Ce O O O O O O O Ce O O Ce O", "tags": "1100001100011111010100011011000110001000100101011100010010010101011010002121112222112222121221221112211112122222121211112112212221221111121221111111111111111111111111111", "positions_angstrom": [[10.22, 4.071, 12.334], [0.731, 1.163, 9.489], [7.84, 9.416, 5.87], [8.157, 5.403, 7.659], [1.144, 0.239, 6.117], [3.814, 4.537, 5.857], [5.965, 8.896, 10.613], [6.484, 0.966, 10.001], [5.002, 1.686, 6.392], [2.759, 5.348, 6.82], [5.724, 2.92, 5.646], [5.338, 2.08, 12.36], [4.096, 10.385, 9.604], [6.415, 5.197, 16.275], [8.153, 5.712, 12.392], [5.97, 7.053, 13.087], [7.448, 3.324, 9.168], [9.539, 5.381, 11.621], [1.737, 1.59, 8.239], [3.118, 2.02, 11.009], [8.158, 5.497, 6.032], [0.932, 2.723, 5.919], [3.029, 6.828, 6.238], [9.241, 5.021, 10.05], [0.786, 7.988, 11.453], [9.995, 9.21, 8.922], [10.154, 8.51, 10.357], [10.13, 2.475, 12.043], [6.322, 9.556, 6.436], [4.019, 7.942, 6.854], [8.679, 4.283, 8.71], [5.139, 5.927, 10.259], [8.613, 9.971, 13.114], [1.177, 5.092, 6.719], [6.14, 9.698, 8.054], [0.122, 8.522, 5.874], [0.637, 1.779, 13.128], [4.744, 5.787, 8.716], [5.435, 4.437, 6.101], [9.903, 0.354, 8.972], [7.31, 6.319, 13.65], [5.652, 0.36, 5.776], [0.051, 3.935, 6.497], [3.599, 4.078, 12.517], [9.838, 3.474, 7.891], [5.121, 3.344, 10.154], [8.956, 8.503, 7.91], [1.611, 0.128, 10.42], [3.148, 0.415, 10.803], [6.14, 2.406, 9.303], [4.578, 7.365, 8.291], [5.369, 8.294, 6.022], [9.338, 4.465, 5.543], [4.677, 0.848, 13.214], [8.583, 6.984, 5.632], [2.973, 9.179, 6.763], [0.136, 2.286, 10.496], [1.333, 9.26, 6.72], [5.412, 1.902, 7.938], [6.891, 5.124, 14.708], [9.041, 8.372, 6.288], [3.635, 1.503, 14.241], [1.845, 1.586, 6.619], [6.042, 0.143, 13.73], [5.596, 4.886, 7.663], [4.298, 3.034, 11.517], [5.716, 10.084, 9.56], [3.397, 1.702, 6.21], [3.822, 10.31, 12.203], [3.217, 5.222, 8.403], [0.969, 8.95, 8.277], [6.674, 5.241, 5.402], [6.433, 7.698, 24.171], [1.709, 10.45, 16.199], [10.389, 5.96, 24.545], [4.095, 5.981, 20.877], [0.112, 7.749, 20.428], [9.123, 2.508, 20.91], [2.331, 9.456, 24.592], [5.136, 9.447, 24.541], [2.65, 4.2, 22.768], [10.43, 4.211, 22.582], [3.13, 1.124, 18.516], [0.916, 3.594, 18.292], [2.332, 5.95, 24.586], [7.906, 0.701, 22.78], [6.432, 0.699, 24.168], [7.578, 9.452, 24.598], [4.774, 4.066, 20.335], [10.436, 0.703, 22.585], [5.504, 6.516, 16.571], [10.382, 2.463, 24.536], [2.655, 0.701, 22.777], [3.862, 9.528, 20.96], [5.186, 7.693, 22.583], [7.908, 7.706, 22.787], [1.424, 1.633, 17.372], [0.291, 2.624, 15.963], [0.066, 5.622, 16.587], [5.179, 4.197, 22.575], [2.326, 2.455, 24.587], [1.006, 8.178, 15.088], [5.383, 8.528, 16.882], [9.268, 9.286, 20.965], [9.708, 3.922, 17.092], [10.438, 7.717, 22.592], [7.385, 8.675, 17.092], [7.902, 4.207, 22.775], [3.77, 5.95, 23.058], [7.573, 2.452, 24.586], [9.02, 5.956, 23.071], [1.182, 4.204, 24.165], [7.981, 6.16, 19.379], [5.185, 0.694, 22.58], [5.691, 0.404, 16.958], [5.135, 5.943, 24.537], [4.832, 7.795, 20.414], [6.732, 4.59, 20.005], [2.712, 0.682, 20.414], [4.758, 2.165, 17.4], [5.131, 2.451, 24.534], [0.688, 9.09, 12.659], [9.508, 7.468, 18.749], [1.188, 7.706, 24.175], [1.182, 0.704, 24.17], [5.671, 2.456, 19.18], [3.771, 9.451, 23.064], [7.578, 5.948, 24.596], [9.015, 2.456, 23.062], [6.68, 7.466, 19.966], [10.388, 9.464, 24.556], [3.766, 2.451, 23.057], [3.737, 2.442, 20.984], [9.185, 6.143, 20.979], [2.981, 2.758, 16.505], [0.305, 4.042, 20.374], [9.566, 9.671, 16.052], [6.428, 4.2, 24.163], [9.975, 0.574, 20.301], [9.024, 9.456, 23.076], [2.656, 7.703, 22.78], [7.677, 2.776, 19.419], [3.778, 4.372, 18.638], [5.7, 3.783, 16.615], [7.718, 0.815, 13.384], [2.381, 3.32, 14.287], [8.011, 0.743, 19.376], [3.773, 8.664, 15.621], [1.175, 9.723, 20.244], [1.923, 7.707, 17.515], [9.338, 7.501, 16.366], [2.516, 5.08, 15.32], [2.153, 8.724, 16.19], [2.39, 7.789, 11.174], [8.574, 1.973, 12.27], [4.585, 7.557, 11.521], [8.064, 0.32, 17.198], [8.296, 1.248, 14.877], [1.12, 5.86, 20.109], [7.834, 5.468, 17.189], [4.479, 8.342, 18.54], [8.311, 7.259, 14.546], [9.201, 4.311, 19.11], [0.138, 6.538, 11.837], [2.357, 5.296, 17.419], [1.115, 2.034, 20.467], [8.128, 2.606, 17.468], [0.142, 10.285, 14.21], [10.337, 0.808, 18.302]]}, "structure_after_r2SCAN": {"cell_angstrom": [10.5, 10.5, 30.0], "elements": "O Si O O O O O O Si Si O O O Si O O O Si O O Si O O O Si Si O Si Si Si Si O O O O O O Si Si O Si O Si O O O O O Si Si O O O Si O O O Si O O Si O Si O O Si Si O O O O O Hf O O O Hf O O O O O O O O O Hf O Hf O O O O O O O Hf O O O O O Hf O Hf O O O Hf O Hf Hf Hf O O O Hf O Hf Hf O O O Hf Hf O Hf O Hf O O Hf O O O Hf O Hf Hf Hf O Hf O O V Ce O O O O Ce O V O O Ce Ce O O O O O O O Ce O O Ce O", "tags": "1100001100011111010100011011000110001000100101011100010010010101011010002121112222112222121221221112211112122222121211112112212221221111121221111111111111111111111111111", "positions_angstrom": [[10.068, 4.045, 12.305], [0.728, 1.169, 9.465], [7.84, 9.416, 5.87], [8.157, 5.403, 7.659], [1.144, 0.239, 6.117], [3.814, 4.537, 5.857], [5.91, 8.832, 10.606], [6.568, 0.886, 9.976], [5.002, 1.686, 6.392], [2.759, 5.348, 6.82], [5.724, 2.92, 5.646], [5.46, 1.665, 12.448], [4.117, 10.417, 9.662], [5.971, 4.508, 15.762], [7.854, 5.463, 12.066], [5.649, 6.699, 13.0], [7.448, 3.324, 9.168], [9.393, 5.338, 11.568], [1.737, 1.59, 8.239], [3.167, 1.914, 11.285], [8.158, 5.497, 6.032], [0.932, 2.723, 5.919], [3.029, 6.828, 6.238], [9.316, 5.042, 9.976], [0.634, 7.942, 11.481], [9.995, 9.21, 8.922], [10.084, 8.475, 10.334], [10.047, 2.462, 11.938], [6.322, 9.556, 6.436], [4.019, 7.942, 6.854], [8.679, 4.283, 8.71], [5.077, 5.865, 10.267], [8.537, 9.837, 12.529], [1.177, 5.092, 6.719], [6.14, 9.698, 8.054], [0.122, 8.522, 5.874], [0.546, 1.768, 13.037], [4.744, 5.787, 8.716], [5.435, 4.437, 6.101], [9.903, 0.354, 8.972], [6.972, 5.838, 13.372], [5.652, 0.36, 5.776], [0.051, 3.935, 6.497], [3.915, 3.828, 12.759], [9.838, 3.474, 7.891], [5.214, 3.16, 10.304], [8.956, 8.503, 7.91], [1.602, 0.136, 10.401], [3.118, 0.346, 10.859], [6.195, 2.334, 9.299], [4.578, 7.365, 8.291], [5.369, 8.294, 6.022], [9.338, 4.465, 5.543], [4.732, 0.407, 13.267], [8.583, 6.984, 5.632], [2.973, 9.179, 6.763], [0.182, 2.341, 10.434], [1.333, 9.26, 6.72], [5.412, 1.902, 7.938], [6.568, 4.491, 14.224], [9.041, 8.372, 6.288], [3.933, 1.039, 14.513], [1.845, 1.586, 6.619], [6.056, -0.465, 13.483], [5.596, 4.886, 7.663], [4.495, 2.794, 11.687], [5.725, 10.035, 9.566], [3.397, 1.702, 6.21], [3.688, 10.093, 12.234], [3.217, 5.222, 8.403], [0.969, 8.95, 8.277], [6.674, 5.241, 5.402], [6.023, 6.962, 23.65], [1.31, 9.95, 15.909], [9.98, 5.224, 24.024], [3.657, 5.26, 20.392], [-0.283, 7.155, 19.916], [8.728, 1.817, 20.388], [1.922, 8.72, 24.071], [4.726, 8.711, 24.02], [2.24, 3.465, 22.247], [10.021, 3.476, 22.06], [2.783, 0.328, 18.018], [0.384, 3.065, 17.876], [1.922, 5.214, 24.065], [7.496, -0.034, 22.259], [6.022, -0.037, 23.647], [7.168, 8.716, 24.076], [4.308, 3.349, 19.795], [10.027, -0.033, 22.063], [5.141, 5.873, 16.022], [9.972, 1.727, 24.014], [2.246, -0.035, 22.256], [3.459, 8.777, 20.432], [4.777, 6.957, 22.062], [7.499, 6.97, 22.266], [0.93, 1.088, 17.331], [-0.258, 1.769, 15.752], [-0.412, 4.948, 16.107], [4.769, 3.462, 22.054], [1.916, 1.719, 24.066], [0.62, 7.675, 14.712], [4.982, 7.82, 16.46], [8.808, 8.554, 20.434], [9.18, 3.245, 16.588], [10.029, 6.981, 22.071], [7.004, 8.013, 16.719], [7.493, 3.471, 22.254], [3.36, 5.214, 22.537], [7.163, 1.716, 24.065], [8.611, 5.22, 22.55], [0.772, 3.468, 23.643], [7.522, 5.423, 18.853], [4.775, -0.042, 22.059], [5.26, -0.424, 16.507], [4.725, 5.207, 24.016], [4.416, 7.044, 19.921], [6.257, 3.884, 19.543], [2.35, -0.08, 19.91], [4.271, 1.376, 16.69], [4.721, 1.715, 24.012], [0.645, 9.128, 12.602], [9.054, 6.741, 18.298], [0.778, 6.97, 23.654], [0.773, -0.031, 23.648], [5.162, 1.817, 18.513], [3.362, 8.715, 22.542], [7.168, 5.213, 24.074], [8.606, 1.72, 22.54], [6.258, 6.753, 19.438], [9.978, 8.728, 24.034], [3.356, 1.716, 22.536], [3.297, 1.699, 20.456], [8.83, 5.236, 20.438], [2.405, 2.145, 16.201], [-0.297, 3.502, 19.885], [9.086, 9.142, 15.506], [6.018, 3.464, 23.642], [9.478, -0.129, 19.789], [8.615, 8.72, 22.554], [2.247, 6.968, 22.258], [7.148, 2.055, 18.91], [3.244, 3.849, 18.21], [5.151, 3.129, 16.006], [7.561, 0.578, 12.896], [2.411, 2.965, 14.155], [7.497, 0.062, 18.938], [3.32, 8.058, 15.289], [0.746, 8.963, 19.773], [1.198, 7.266, 17.18], [9.137, 6.965, 15.994], [2.23, 4.676, 15.185], [1.697, 8.226, 15.836], [2.211, 7.638, 11.155], [8.511, 1.904, 12.012], [4.428, 7.518, 11.473], [7.566, -0.384, 16.724], [8.096, 0.926, 14.428], [0.714, 5.231, 19.491], [7.341, 4.706, 16.745], [3.956, 7.44, 18.036], [7.966, 6.68, 14.333], [8.655, 3.577, 18.577], [-0.141, 6.572, 11.946], [1.757, 4.913, 17.28], [0.697, 1.224, 19.614], [7.599, 1.898, 16.984], [-0.185, 10.274, 14.118], [9.797, -0.055, 17.81]]}, "run_times": ["melt and quench of 2 cells with the learned potential PET-MAD, 64 runs (169 atoms): 2,076 to 7,426 s each on 4 vCPUs (AMD EPYC, Intel Xeon).", "r²SCAN relaxation, 126 runs (169 atoms): 527 to 4,284 s each on 16 vCPUs (AMD EPYC, Intel Xeon).", "HSE06 single point, 4 runs (169 atoms): 1,064 to 1,341 s each on 16 vCPUs (AMD EPYC, Intel Xeon).", "r²SCAN relaxation, with no result as it passed its time limit: 21,604 s on 16 vCPUs (Intel Xeon)."]}